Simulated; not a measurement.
{"formula": "TiSnSe2", "space_group": "P-6m2", "property": "magnetic ground state among collinear orders", "method": {"name": "r²SCAN", "program": "dft", "known_error": "On metals with no moment on V to Ni or in an f shell in our tests, it told rightly whether a magnet has a net moment or is an antiferromagnet in 4 of 7, gave moments to 7 of 18 that have no magnetic order, and made weak magnets' moments several times too large. Its competing phases and elements may have used any of our builds. Put on one zero, their energies agreed within 0.13 meV per atom in nine of ten, but about one magnetic run in fifty ended in another state."}, "notes": ["The moments are spins alone, and a site's is that within a sphere whose radius is about 0.4 of its atom's shortest bond.", "The values with spin–orbit coupling rest on a further run, with no atom moved and the spins started along c. All the others leave it out.", "The polarisation is averaged over about 0.1 eV.", "Without a U, r²SCAN can turn an insulating sulfide or selenide with moments into a metal, as r²SCAN did GaV₄S₈ in our tests, though most such metals had no gap in HSE06 either.", "r²SCAN can give a metal moments that are too large, or that the real one lacks, and can choose the wrong order."], "caution": "Some of these results are doubtful; see the notes after them.", "structure": {"cell": {"a": 3.501, "c": 9.012}, "sites": [["Ti", "1a", 0, 0, 0], ["Sn", "1d", "1/3", "2/3", 0.5], ["Se", "2h", "1/3", "2/3", 0.1752]], "relaxed_in": "r²SCAN", "starting_structure": "a calculated one from the Alexandria database"}, "values": {"magnetic_order": "ferromagnetic", "kind_of_order_is_decided_in_this_method": false, "net_moment_μB_per_formula_unit": 0.71, "magnetisation_T": 0.086, "site_moments_μB": {"Ti": 0.54, "Se": -0.03}, "spin_polarisation_at_fermi_level_percent": 66, "with_spin_orbit": {"sizes_of_spin_moments_μB": {"Ti": 0.54}, "net_spin_moment_μB_per_formula_unit": 0.72}, "without_it_on_the_same_k_points": {"sizes_of_spin_moments_μB": {"Ti": 0.54}, "net_spin_moment_μB_per_formula_unit": 0.72}, "list_of_orders": [{"order": "parallel spins", "energy_meV_per_magnetic_atom": 0}, {"order": "spins opposed in none of the Ti–Ti pairs at 3.50 Å, none at 6.06 Å and all at 9.01 Å", "energy_meV_per_magnetic_atom": 6.6}, {"order": "spins opposed in 1/3 of the Ti–Ti pairs at 3.50 Å, 2/3 at 6.06 Å and none at 9.01 Å (0.4 μB on Ti)", "energy_meV_per_magnetic_atom": 29}, {"order": "spins opposed in 2/3 of the Ti–Ti pairs at 3.50 Å, 1/3 at 6.06 Å and none at 9.01 Å (0.2 μB on Ti)", "energy_meV_per_magnetic_atom": 52}]}, "ground_state": {"method": "r²SCAN", "program": "dft", "energy_above_hull_meV_per_atom": 87}, "notes_on_the_results": {"notes": ["By their coarse meshes of k-points, the list's energies can be several meV off.", "The magnetic order is undecided, since the lowest states are too close to rank with confidence. One of them has opposed spins and no net moment, and the values are for another.", "This is the lowest state found from seven collinear starts. The list's distances and energies, per Ti, are from rougher runs with fewer k-points, on the structure relaxed from parallel spins. With the full k-points, and relaxed only where that promised a gain, the best other state lies 4.0 meV per Ti higher. The list leaves out further states, from +59 up."]}}